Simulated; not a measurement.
{"formula": "CaAl2O(BO3)2", "space_group": "R-3c", "property": "Seebeck coefficient against doping and temperature", "of": {"carriers": "holes"}, "method": {"name": "Boltzmann equation at a constant relaxation time, on HSE06's bands with spin–orbit coupling, as our own script fitted them to its levels and r²SCAN's", "program": "The DFT code and BoltzTraP2 26.3.1", "known_error": "In our only tests with gaps over 1 eV in r²SCAN, on three oxides and TiCoSb, whose gaps reach 2.2 eV, it fell short of all 14 measured coefficients, typically by a third. Our checks add no k-points between the lines that a note describes, so a value can occasionally be off by several times what they show, above all where many bands cross near an edge, as in a supercell."}, "notes": ["Each mass is that of one parabolic band with as many holes and the same conductivity or Seebeck coefficient.", "The values without an axis are for grains of all orientations side by side.", "While one sign of carrier conducts, the coefficient depends on how the relaxation time changes with energy, and not on its length. The second set of values has scattering in proportion to the density of states, which in doped crystals missed measurements by more, nearly always falling short, and sometimes had the wrong sign.", "The highest power factor is sought among the dopings of 10¹⁷ to 10²¹ per cm³ that give the coefficient the carriers' own sign, and leave the Fermi level within 0.5 eV of the gap.", "Doping only moves the Fermi level in the static crystal's bands, which is crude at 10²¹ per cm³. Phonon drag and polarons are left out, and whether the crystal can be so doped or so heated isn't calculated.", "The remaining notes are on the crystal's structure and ground state.", "The gap in r²SCAN is typically 20 to 30% too narrow, by our tests."], "caution": "Some of these results are doubtful; see the notes after them.", "structure": {"cell": {"a": 4.821, "c": 46.675}, "sites": [["Ca", "6b", 0, 0, 0], ["Al", "12c", 0, 0, 0.2141], ["B", "12c", 0, 0, 0.1343], ["O", "6a", 0, 0, 0.25], ["O", "36f", 0.0316, 0.4032, 0.0314]], "relaxed_in": "r²SCAN", "starting_structure": "a calculated one from the Materials Project"}, "values": {"net_doping_per_cm3": [1e+18, 1e+19, 1e+20, 1e+21], "seebeck_coefficient_microvolt_per_K": {"300 K": [794, 595, 398, 205], "600 K": [847, 649, 450, 252], "900 K": [863, 665, 466, 266]}, "seebeck_coefficient_with_scattering_by_density_of_states_microvolt_per_K": {"300 K": [726, 527, 331, 149], "600 K": [825, 626, 428, 234], "900 K": [855, 657, 458, 260]}, "seebeck_coefficient_by_axis_microvolt_per_K": {"a": {"300 K": [818, 620, 422, 229], "600 K": [866, 667, 469, 269], "900 K": [876, 678, 480, 279]}, "c": {"300 K": [null, null, null, null], "600 K": [null, null, null, null], "900 K": [null, null, null, null]}}, "conductivity_over_relaxation_time_1e18_per_ohm_m_s": {"300 K": [0.0024, 0.024, 0.23, null], "600 K": [null, null, null, null], "900 K": [null, null, null, null]}, "conductivity_over_relaxation_time_by_axis_1e18_per_ohm_m_s": {"a": {"300 K": [0.0015, 0.015, 0.15, 1.4], "600 K": [0.001, 0.01, 0.1, 0.99], "900 K": [0.00079, 0.0079, 0.079, 0.77]}, "c": {"300 K": [null, null, null, null], "600 K": [null, null, null, null], "900 K": [null, null, null, null]}}, "fermi_level_below_the_valence_band_top_eV": {"300 K": [-0.18, -0.12, -0.06, 0.0], "600 K": [-0.42, -0.3, -0.18, -0.06], "900 K": [-0.67, -0.5, -0.32, -0.13]}, "conductivity_mass_in_electron_masses": {"300 K": [12, 12, 12, null], "600 K": [null, null, null, null], "900 K": [null, null, null, null]}, "seebeck_mass_in_electron_masses": {"300 K": [10, 10, 10, 10], "600 K": [7.7, 7.7, 7.7, 7.4], "900 K": [5.8, 5.8, 5.8, 5.6]}, "highest_power_factor_over_relaxation_time_1e10_W_per_m_K2_s": {"300 K": null, "600 K": null, "900 K": null}, "doping_at_that_power_factor_per_cm3": {"300 K": null, "600 K": null, "900 K": null}, "seebeck_coefficient_at_that_power_factor_microvolt_per_K": {"300 K": null, "600 K": null, "900 K": null}, "gap_of_these_bands_eV": 6.58}, "ground_state": {"method": "r²SCAN", "program": "dft", "energy_above_hull_meV_per_atom": 20, "magnetic_order": "none"}, "notes_on_the_results": {"notes": ["The holes are so heavy that they may hop rather than move in bands, which the calculation assumes.", "The bands are r²SCAN's, corrected by a fit to HSE06's own levels at 34 k-points. Near the edges the fit misses a point that is left out of it by about 1 meV, on average.", "The bands have a gap of 6.58 eV, against a gap of 5.46 eV in r²SCAN with spin–orbit coupling.", "The sums count the calculated bands' states within 1.2 eV of the band edges, with BoltzTraP2's limit on the Fermi function's argument (fd._FD_XMAX) set to 60. For the second set, our script finds the mean squared velocity at each energy in bins of 0.005 meV, on up to eight randomly shifted k-meshes.", "BoltzTraP2 interpolated the bands from 287 k-points that symmetry leaves distinct, and misses further points near the edges by about 1 meV. The crystal's lattice planes lie up to 15.6 Å apart, so each k-point near a band edge was put on a line of 16 across the zone, at right angles to those planes. As a check, the sums were repeated with lines of half as many, and with a Fourier series that is smoother from one line to the next, each time with other random shifts. That changes the given tables of Seebeck coefficients and conductivities by 5% or less, with a coefficient's size taken as at least 86 μV/K and at most 500. Any that it changes by over 5%, or doesn't give, is null, as is an axis's coefficient wherever its conductivity is. So is any mass or power factor that rests on one, or itself changes by over 10%, or whose best doping isn't settled."]}, "run_times": {"this_property": ["r²SCAN+SOC single point with band energies, 7 runs (24 atoms, 49 k-points): from 10 s (bands at 3 k-points) to 85 s (bands at 110 k-points) on 16 vCPUs, summing to 4.0 min.", "Gaussian-process model of a hybrid's correction to the bands, 3 runs: 1 to 2 s each on 4 vCPUs (AMD EPYC), summing to 5 s.", "HSE06+SOC single point with band energies, 2 runs (24 atoms, 16 k-points, light settings): 2.3 min (bands at 12 k-points) and 11 min (bands at 18 k-points) on 16 vCPUs.", "BoltzTraP2, band interpolation and Boltzmann transport, 3 runs (24 atoms, 12 bands): from 27 s to 31 s (both of those: 287 irreducible k-points) on 4 vCPUs (AMD EPYC), summing to 88 s.", "Together these used 4.8 vCPU-hours."]}}